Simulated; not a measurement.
{"formula": "ThAu2Si2", "space_group": "I4/mmm", "property": "surface energy and work function", "of": {"face": "(0 0 1)", "termination": "half a plane of Au, with Si at 1.37 Å beneath it as cut"}, "method": {"name": "r²SCAN on a slab", "program": "dft", "known_error": "In our r²SCAN tests, work functions were 0.2 eV too low on average and up to 0.7 (37 faces of 16 crystals), and five elements' mean surface energies within 21% of measurement; compounds' are untested."}, "notes": ["The surface stress is rough: in our test on one face of a metal, it went from 0.8 to 1.9 N/m with the mesh and the thickness.", "The cut leaves half of one plane on each side, and a face that ends in a whole plane can have very different values.", "The cut breaks 21.1 Au–Si (2.57 Å), 21.1 Th–Au (3.33 Å) and 10.5 Au–Au (3.08 Å) bonds per nm², for the two new faces together.", "The slab is bare and stoichiometric. A learned potential (PET-OMat) chose its cut and starting positions, from which r²SCAN relaxed it. A reconstruction may have been missed, and no other thickness was tried.", "The values leave out spin–orbit coupling."], "structure": {"cell": {"a": 4.355, "c": 10.098}, "sites": [["Th", "2a", 0, 0, 0], ["Au", "4d", 0, 0.5, 0.25], ["Si", "4e", 0, 0, 0.3855]], "relaxed_in": "r²SCAN", "starting_structure": "a calculated one from the Materials Project", "slab": {"atoms": 30, "thickness_A": 15.1, "surface_cell": {"a": 6.16, "b": 6.16, "gamma": 90.0}}}, "values": {"surface_energy_J_per_m2": 1.11, "work_function_eV": 4.05, "tensile_surface_stress_averaged_over_directions_N_per_m": 0.7, "outer_atoms_move_out_from_slab_middle_A": {"Au": -0.51}}, "ground_state": {"method": "r²SCAN", "program": "dft", "energy_above_hull_meV_per_atom": 2, "magnetic_order": "none"}, "run_times": {"this_property": ["The learned potential PET-OMat, first guess at the structure, which DFT may not use (5 atoms): 13 s on 4 vCPUs (AMD EPYC).", "The learned potential PET-OMat, screening and relaxations of candidate slabs, 3 runs (at most 112 atoms): from 33 s (1 face) to 2.4 min (12 faces) on 16 vCPUs, summing to 3.6 min.", "r²SCAN relaxation in a fixed cell, 4 runs (cell with vacuum): from 37 s (30 atoms, 36 k-points, 5 steps) to 2.0 min (30 atoms, 45 k-points, 7 steps) on 16 vCPUs, summing to 4.6 min.", "r²SCAN single point, 6 runs: from 28 s (10 atoms, 1,105 k-points) to 94 s (40 atoms, 65 k-points, cell with vacuum) on 16 vCPUs (Intel Xeon), summing to 5.5 min.", "r²SCAN single point, 2 runs (5 atoms): 72 s (2,873 k-points) and 1.7 min (2,275 k-points) on 4 vCPUs (Intel Xeon).", "Together these used 3.8 vCPU-hours.", "These runs were for 4 cuts of its faces together."]}}